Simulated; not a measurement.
{"formula": "Ba2CuZn", "space_group": "Amm2", "property": "plasma frequency and Fermi velocity", "method": {"name": "r²SCAN", "program": "The DFT code and BoltzTraP2 26.3.1", "known_error": "In our tests on 28 metals, its plasma frequencies missed the measured ones by 13% in the median and were mostly too high, most of all in the magnets Fe and FeSn, at 1.7 and 2.6 times the measured."}, "notes": ["BoltzTraP2 interpolated the bands from 257 irreducible k-points. The sums over the Fermi surface are at 300 K, without spin–orbit coupling. The plasma frequency is Drude's, unscreened. All electrons are taken to have one mean free path λ, which isn't calculated. Correlations that make electrons heavier are left out."], "structure": {"cell": {"a": 4.577, "b": 4.701, "c": 12.946}, "sites": [["Ba", "2a", 0, 0, 0], ["Ba", "2b", 0.5, 0, 0.2744], ["Cu", "2a", 0, 0, 0.6776], ["Zn", "2b", 0.5, 0, 0.5883]], "relaxed_in": "r²SCAN", "starting_structure": "a calculated one from the Alexandria database"}, "values": {"plasma_frequency_eV": 3.19, "rms_fermi_velocity_1e5_m_per_s": 4.26, "resistivity_times_mean_free_path_1e-16_ohm_m2": 21.5, "lowest_plasma_frequency_eV": 2.64, "highest_plasma_frequency_eV": 3.61, "resistivity_times_mean_free_path_along_best_axis_1e-16_ohm_m2": 17.8, "resistivity_times_mean_free_path_along_worst_axis_1e-16_ohm_m2": 28.8}, "ground_state": {"method": "r²SCAN", "program": "dft", "energy_above_hull_meV_per_atom": 56, "magnetic_order": "none"}, "notes_on_the_results": {"notes": ["The plasma frequency is 3.61 eV along a, 3.24 along b and 2.64 along c, with a root mean square of 3.19. On their own k-mesh, these sums have 0.75 states per eV and atom at the Fermi level.", "The resistivity times λ is 17.8 × 10⁻¹⁶ Ω m² along a, 20.6 along b and 28.8 along c, with a harmonic mean of 21.5.", "The remaining notes are on the crystal's structure and ground state.", "Another structure of this formula, one from OQMD in space group P6_3/mmc, lies 49 meV per atom below the crystal."]}, "run_times": {"this_property": ["r²SCAN single point with band energies, 3 runs (4 atoms, 336 k-points): from 13 s (bands at 100 k-points) to 29 s (bands at 320 k-points) on 4 vCPUs (Intel Xeon), summing to 61 s.", "BoltzTraP2, band interpolation and Boltzmann transport, 2 runs (4 atoms, 4 bands): 3 s (100 irreducible k-points) and 3 s (257 irreducible k-points) on 4 vCPUs (AMD EPYC).", "Together these used 4.5 vCPU-minutes."]}}